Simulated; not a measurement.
{"formula": "CrRhPt", "space_group": "I4mm", "property": "magnetocrystalline anisotropy and orbital moments", "method": {"name": "r²SCAN with spin–orbit coupling, in the projected form, by second variation, summed by tetrahedra", "program": "dft", "known_error": "On 20 ferromagnetic metals in our tests, given their measured structures and orders, it had the measured easy direction for 16 and the anisotropy constant within a factor of two for 10, but another order can reverse its sign. r²SCAN has no unique form for spins that can tilt. On 60 random magnets with small cells, in the DFT code but with smearing, older PAW data and coarser k-meshes, the spin–orbit part in its multicollinear form, which we trust less, differed from the projected form's by a median of 21%, and had the other sign for 6. In the projected form, second variation came within 10% of self-consistent runs for 56 of the 58 of those that had both."}, "notes": ["In the calculated order, spins are opposed in all of the Cr–Cr pairs at 2.71 Å and in none at 3.83 Å. The real crystal's pattern can be another.", "With so heavy an element, second variation can be a third off a self-consistent result.", "The anisotropy is for 0 K, and includes the dipolar energy. We haven't tested the orbital moments against measurements.", "The remaining notes are on the crystal's structure and ground state.", "r²SCAN puts the magnetic metals Cr, Fe and Co too low in energy beside many of their compounds, so one that has been made can seem unstable, most of all where that element is among its competing phases.", "r²SCAN can give a metal moments that are too large, or that the real one lacks, and can choose the wrong order.", "r²SCAN's large moments on Cr made several metals' volumes over 5% too large in our tests."], "caution": "The crystal's structure or ground state is in some doubt; see the notes after the results.", "values": {"anisotropy_constant_MJ_per_m3": 1.82, "anisotropy_energy_meV_per_magnetic_atom": 0.48, "easy_axis": "[1 −1 0]", "hard_axis": "c", "direction_is_clear_of_the_k_point_error": true, "orbital_moments_μB": {"spins along [1 −1 0]": {"Cr": 0.05, "Pt": 0.002}, "spins along [110]": {"Cr": 0.046, "Pt": 0.022}}}, "structure": {"cell": {"a": 2.712, "c": 11.404}, "sites": [["Cr", "2a", 0, 0, 0], ["Rh", "2a", 0, 0, 0.3445], ["Pt", "2a", 0, 0, 0.664]], "relaxed_in": "r²SCAN", "starting_structure": "a calculated one from the Alexandria database"}, "ground_state": {"method": "r²SCAN", "program": "dft", "energy_above_hull_meV_per_atom": 33, "magnetic_order": "antiferromagnetic"}, "notes_on_the_results": {"notes": ["Spin–orbit coupling is added to the collinear state by second variation. In r²SCAN the spin moments within atomic spheres are Cr ±2.61 μB.", "The easiest direction is [1 −1 0]. Spins along [110] cost 0.48 meV per magnetic atom more, and along c, the hardest, 1.01. The barrier between the first two is K = 1.82 MJ/m³, to within about 0.20 from the k-points and how they are summed. The order has less symmetry than the crystal, and this is for the domain whose spins are reversed by the shortest step along [1 −1 1] and kept by that along [111].", "In meV per magnetic atom, the energy along [110] less that along [1 −1 0] is made of +0.58 from spin–orbit coupling in second variation with smearing, −0.10 from removing the smearing and +0.00 from the dipolar fields between the atoms (without a sample's shape). Half the change in each element's spin–orbit energy is Cr +0.01, Rh +0.15, Pt +0.49. That splits what two elements cause together equally between them, and would add up to the first part if second order were exact.", "Orbital moments are means over a site's atoms, projected on orthogonalised (Löwdin) atomic orbitals, in second variation, and positive where parallel to the atom's spin.", "The dipolar part is summed over the spin density of the run without spin–orbit coupling. It leaves out each atom's field on itself, taking an atom to be all the points that lie nearest to it.", "In its projected form, r²SCAN sees the spin density only along the direction that is being tested, so a tilt of the spins away from that direction has no exchange field.", "The finest k-mesh has 16,200 points. The directions' energies are summed on it by tetrahedra, which have no smearing but converge more slowly with the k-mesh. The density, the spin and orbital moments and the elements' shares have a Gaussian smearing of 0.1 eV. The PAW data and the cutoff, of 627 eV, are the defaults of the DFT code.", "The remaining notes are on the crystal's structure and ground state.", "Another structure of this formula, one from our own calculations in space group Cmcm, lies 14 meV per atom below the crystal."]}, "run_times": {"this_property": ["r²SCAN single point (6 atoms, 600 k-points, spin-polarised): 36 s on 4 vCPUs (Intel Xeon).", "NumPy and SciPy, dipolar sum over the spin density: 3 s on 4 vCPUs (Intel Xeon).", "r²SCAN single point with force-theorem magnetic anisotropy, continued from the converged state, 2 runs (6 atoms, 600 k-points, spin-polarised): 8.3 min (4,800-point k-mesh for the non-self-consistent bands) and 21 min (16,200-point k-mesh for the non-self-consistent bands) on 4 vCPUs (Intel Xeon).", "Together these used 2.0 vCPU-hours."]}}